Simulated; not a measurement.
{"formula": "ZrS3", "space_group": "P2_1/m", "property": "orbital make-up of the electronic states", "method": {"name": "r²SCAN+rVV10, with Löwdin's projections of the states", "program": "our DFT code", "known_error": "In our tests on 61 crystals, our DFT code and VASP agreed within 0.05 eV on a centre and 1 point on a share nine times in ten, but another choice of orbitals often changes a share by 10 to 60% of itself, and typically moves a centre by 0.1 eV, or by 0.3 for an early metal's d and 0.7 for a metal's p."}, "notes": ["Our DFT code projects the states on free atoms' orbitals, made orthogonal by Löwdin's method, and our own script averages over energy, so counts and shares are approximate.", "A shell's centre is the mean energy of the middle 80% of its filled states, over all its element's atoms, and its marks are the means around their 10% and 90% points. Its count includes its share of the bonds, so a formally empty shell has one too.", "Energies are from the valence-band top, and states are counted down to −17 eV. A shell may have gaps between its marks, so its centre is a mean and needn't be a level. Weight in a distant band can pull a mark far out, and the centre too.", "The shares of the highest filled and the lowest empty state are means over any states that are degenerate with them. Those within 0.3 eV can differ, since a flatter band nearby can outweigh that state.", "The rest of the states lies in shells that aren't named, such as most elements' outer s, or in no orbital, as between the atoms. Most metals' empty p shells aren't projected on, so their neighbours' counts and shares take in part of that weight.", "The remaining notes are on the crystal's structure and ground state.", "The gap in r²SCAN+rVV10 is typically 20 to 30% too narrow, by our tests."], "values": {"filled_shells": {"Zr 4d": {"electrons_per_atom": 2.7, "centre_eV": null, "lower_mark_eV": null, "upper_mark_eV": -0.6}, "S 3p": {"electrons_per_atom": 4.4, "centre_eV": -2.75, "lower_mark_eV": -5.4, "upper_mark_eV": -0.6}}, "shares_within_0.3_eV_of_the_valence_band_top_percent": {"S 3p": 83, "Zr 4d": 15, "the rest": 2}, "shares_within_0.3_eV_of_the_conduction_band_bottom_percent": {"Zr 4d": 74, "S 3p": 14, "the rest": 12}, "shares_of_the_highest_filled_state_percent": {"S 3p": 86, "Zr 4d": 13, "the rest": 1}, "shares_of_the_lowest_empty_state_percent": {"Zr 4d": 76, "S 3p": 13, "the rest": 11}}, "structure": {"cell": {"a": 5.147, "b": 3.637, "c": 9.014, "beta": 97.38}, "sites": [["Zr", "2e", 0.2153, 0.25, 0.3453], ["S", "2e", 0.0274, 0.25, 0.8284], ["S", "2e", 0.626, 0.25, 0.8316], ["S", "2e", 0.7375, 0.25, 0.4456]], "relaxed_in": "r²SCAN+rVV10", "starting_structure": "a calculated one from the Materials Project"}, "ground_state": {"method": "r²SCAN+rVV10", "program": "our DFT code", "energy_above_hull_meV_per_atom": 0, "magnetic_order": "none"}, "notes_on_the_results": {"notes": ["Part of Zr 4d lies far down, among the s bands, which pull its lower mark down to −10.2 eV, and can pull its centre too, which comes out at −3.09 eV, so neither is given as a value."]}, "run_times": {"this_property": ["Our DFT code, r²SCAN+rVV10 single point with density of states (8 atoms, 105 k-points, 1,155-point k-mesh for the density of states): 14 s on 16 vCPUs (AMD EPYC)."]}}